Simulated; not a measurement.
{"formula": "KY(TeO3)2", "space_group": "Pnma", "property": "relaxed structure and ground state", "method": {"name": "PBEsol", "program": "dft", "in_general": "The crystal is relaxed with density functional theory in a plane-wave PAW code, using PBEsol, a GGA functional, with spin. DFT starts from a learned potential's guess (PET-MAD or PET-OMat) where that lies near the starting structure, and from the starting structure too where the guess goes far. A few collinear magnetic orders are tried wherever a moment survives, and the relaxation keeps the starting symmetry unless such an order lowers it. All this is at 0 K, for perfectly ordered crystals, without zero-point energy, spin–orbit coupling, a Hubbard U or long-range dispersion forces."}, "values": {"volume_Å3_per_atom": 17.18, "density_g_per_cm3": 4.63, "formation_energy_eV_per_atom": -1.921, "band_gap_eV": 2.92, "least_direct_gap_eV": 2.92, "magnetic_order": "none"}, "structure": {"cell": {"a": 13.4, "b": 6.019, "c": 8.52}, "sites": [["K", "4c", 0.1295, 0.25, 0.0049], ["Y", "4c", 0.4105, 0.25, 0.7854], ["Te", "4c", 0.1945, 0.25, 0.5032], ["Te", "4c", 0.4173, 0.25, 0.2209], ["O", "4c", 0.3322, 0.25, 0.5504], ["O", "4c", 0.481, 0.25, 0.0237], ["O", "8d", 0.0129, 0.5113, 0.8091], ["O", "8d", 0.2002, 0.0097, 0.3635]], "relaxed_in": "PBEsol", "starting_structure": "a measured one from the Crystallography Open Database", "before_relaxation": {"space_group": "Pnma", "cell": {"a": 13.563, "b": 5.991, "c": 8.56}, "sites": [["K", "4c", 0.1296, 0.25, 0.0043], ["Y", "4c", 0.409, 0.25, 0.7878], ["Te", "4c", 0.197, 0.25, 0.5042], ["Te", "4c", 0.4202, 0.25, 0.2213], ["O", "4c", 0.3311, 0.25, 0.5528], ["O", "4c", 0.4783, 0.25, 0.0248], ["O", "8d", 0.0104, 0.5127, 0.8066], ["O", "8d", 0.2007, 0.0116, 0.3676]]}}, "measured": ["Measured at 298 K: a = 13.563 Å, b = 5.991 Å and c = 8.560 Å (Kim et al., Inorganic Chemistry, 2014; COD 4341954). The relaxed volume is 1.2% smaller. In the measured cell, the relaxed fractional coordinates put every atom within 0.05 Å of its measured place."], "notes_on_the_results": {"notes": ["Relaxed KY(TeO₃)₂: space group Pnma, 40 atoms in the primitive cell, 17.18 Å³ per atom, 4.63 g/cm³", "Neighbours: K has 10 O (8 at 2.77 to 3.08 and 2 at 3.51 Å) [1 more O at 4.01 Å]. Y has 6 O (3 at 2.24 and 3 at 2.26 Å) [YO₆ octahedron, angles 87 to 94°]. Te1 and Te2 have 3 O at 1.87 to 1.89 Å [TeO₃ trigonal pyramid]. O1 and O3 have 1 Te at 1.87 to 1.89 Å, 1 Y at 2.24 to 2.26 Å and 2 K at 2.77 to 3.08 Å. O2 has 1 Te at 1.88 Å and 1 Y at 2.24 Å. O4 has 1 Te at 1.87 Å, 1 Y at 2.26 Å and 2 K at 3.02 and 3.51 Å. The shortest K–Te distance is 3.68 Å and K–Y 3.84 Å.", "Formation energy: −1.921 eV per atom, from bcc K (space group Im-3m), hcp Y (space group P6_3/mmc), trigonal Te (space group P3_121) and O₂ molecules.", "Magnetism: no moments survive from a start with parallel spins.", "Band gap (PBEsol): 2.92 eV, direct, at Γ."]}, "run_times": {"this_calculation": ["The learned potential PET-MAD, first guess at the structure, which DFT may not use (40 atoms): 13 s on 4 vCPUs (AMD EPYC).", "PBEsol single point (40 atoms, 18 k-points, spin-polarised): 42 s on 4 vCPUs (AMD EPYC).", "PBEsol single point (40 atoms, 60 k-points): 11 s on 16 vCPUs (AMD EPYC).", "PBEsol relaxation (40 atoms, 18 k-points, 7 steps): 12 s on 16 vCPUs (AMD EPYC).", "PBEsol single point with band energies (40 atoms, 18 k-points, bands at 80 k-points): 27 s on 16 vCPUs (AMD EPYC).", "PBEsol single point with band energies (40 atoms, 18 k-points, bands at 7 k-points): 36 s on 4 vCPUs (AMD EPYC).", "Together these used 19 vCPU-minutes."]}}